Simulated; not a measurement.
{"formula": "Cu6Sn5", "space_group": "C2/c", "property": "surface energy and work function", "of": {"face": "(5 1 0)", "termination": "CuSn3, with 2 Sn at 0.19 Å beneath it as cut"}, "method": {"name": "r²SCAN on a slab", "program": "dft", "known_error": "In our r²SCAN tests, work functions were 0.2 eV too low on average and up to 0.7 (37 faces of 16 crystals), and five elements' mean surface energies within 21% of measurement; compounds' are untested."}, "notes": ["The surface stress is rough: in our test on one face of a metal, it went from 0.8 to 1.9 N/m with the mesh and the thickness.", "The slab is bare and stoichiometric. A learned potential (PET-OMat) chose its cut and starting positions, from which r²SCAN relaxed it. A reconstruction may have been missed, and no other thickness was tried.", "The values leave out spin–orbit coupling.", "The remaining notes are on the crystal's structure and ground state.", "r²SCAN puts grey tin, the reference for Sn, about 0.1 eV per atom too far below white tin, the metal (against the real difference in Mehl et al., arXiv:2010.07168). So a metal's formation energy can be about 0.1 eV too high for each Sn atom, as our fit to measured intermetallics also finds, with a wide scatter. That changes its energy above the hull only where elemental Sn is a competing phase."], "values": {"surface_energy_J_per_m2": 0.89, "work_function_eV": 4.53, "tensile_surface_stress_averaged_over_directions_N_per_m": 1.8, "outer_atoms_move_out_from_slab_middle_A": {"Cu": -0.23, "Sn": 0.01}}, "structure": {"cell": {"a": 10.985, "b": 7.276, "c": 9.831, "beta": 98.58}, "sites": [["Cu", "4a", 0, 0, 0], ["Cu", "4e", 0, 0.1613, 0.25], ["Cu", "8f", 0.1013, 0.4749, 0.2034], ["Cu", "8f", 0.1938, 0.0047, 0.8914], ["Sn", "4e", 0, 0.801, 0.25], ["Sn", "8f", 0.1081, 0.3373, 0.4706], ["Sn", "8f", 0.2137, 0.1556, 0.1429]], "relaxed_in": "r²SCAN", "starting_structure": "a measured one from the Crystallography Open Database", "slab": {"atoms": 110, "thickness_A": 10.4, "surface_cell": {"a": 9.83, "b": 19.0, "gamma": 87.5}}}, "ground_state": {"method": "r²SCAN", "program": "dft", "energy_above_hull_meV_per_atom": 19, "magnetic_order": "none"}, "notes_on_the_results": {"notes": ["The cut breaks 19.3 Cu–Sn (2.64 to 2.84 Å), 8.6 Cu–Cu (2.52 to 2.65 Å) and 8.6 Sn–Sn (3.31 to 3.34 Å) bonds per nm², for the two new faces together."]}, "run_times": {"this_property": ["The learned potential PET-OMat, first guess at the structure, which DFT may not use (22 atoms): 9 s on 4 vCPUs (AMD EPYC).", "The learned potential PET-OMat, screening and relaxations of candidate slabs, 4 runs (at most 112 atoms): from 59 s (1 face) to 7.0 min (17 faces) on 16 vCPUs (AMD EPYC), summing to 11 min.", "r²SCAN relaxation in a fixed cell, 3 runs (110 atoms, cell with vacuum): from 91 min (8 k-points, 6 steps) to 2.6 h (9 k-points, 7 steps) on 16 vCPUs, summing to 6.4 h.", "r²SCAN single point, 3 runs (110 atoms, cell with vacuum): from 6.1 min (24 k-points) to 19 min (20 k-points) on 32 vCPUs, summing to 45 min.", "r²SCAN single point, 3 runs (22 atoms): from 3.2 min (620 k-points) to 20 min (576 k-points) on 16 vCPUs, summing to 32 min.", "Together these used 138 vCPU-hours.", "These runs were for 3 cuts of its faces together."]}}